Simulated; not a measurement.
{"series": "infrared bands: on β-Si₃N₄(0001) with 6.0 NH₂ and 6.0 NH per nm²: a precursor of Si binds at N–H and loses OMe as MeOH", "what_changes": "the rest of the precursor", "about": "These values are gathered from the members' own records, and the series may have further members that aren't given here. A pair of members is compared in the methods that have both. The methods disagree on it if two put it in opposite orders, each by more than any stated margin, and it's otherwise too close to tell if one is within that margin. Signs are counted likewise. A percentage is null where the mean size is within the margin. Agreement between methods doesn't show that they're right.", "quantities": [{"quantity": "the harmonic wavenumber of the mean N–H stretch of hydrogen-bonded NH on A and M, after the step, in cm⁻¹", "methods_and_checks": ["Plane-wave PAW DFT on slabs in VASP 6.6.1, with each method's force constants at its own minimum, for the atoms around the named group alone. In the quantity's name, M stands for an added group's central atom, A for one of the face's own atoms other than C, N, O or a chalcogen, and Hal for a halogen. A mean is over r²SCAN+rVV10's modes of that motion, by our code's assignment, whatever their phase or intensity, so neither it nor a highest mode need be where a member's band peaks. The other methods' modes are matched to those. Anharmonicity, which these values lack, lowers a stretch of H by about 4%, or more if it's hydrogen-bonded. Against 27 measured bands of groups on oxides and nitrides, mostly as powders or films, r²SCAN+rVV10's wavenumbers (with anharmonicity for stretches of H, and otherwise harmonic) are a median 1.5% off, or 27 cm⁻¹, with 11 too high. 25 are within 6%, and the worst is 9% off. Of 24 differences of 20 cm⁻¹ or more between like bands, 19 have the right sign, and their median error is 60%. 2 more measured bands couldn't be matched with a calculated one. 1 hadn't finished, and couldn't turn the verdict. That missed our marks, which were a median of 2.5%, nine in ten within 6%, four signs in five, and differences to 50%."], "members": [{"member": "Si(nPr)(OMe)₃", "note": "Here it's the mean N–H stretch of hydrogen-bonded NH on two Si.", "r²SCAN+rVV10": 3281.0, "rev-vdW-DF2": 3163.0, "PBEsol": 3075.0}, {"member": "SiPh(OMe)₃", "note": "Here it's the mean N–H stretch of hydrogen-bonded NH on two Si.", "r²SCAN+rVV10": 3238.0, "rev-vdW-DF2": 3121.0, "PBEsol": 3036.0}], "agreement": {"margin": 10.0, "all methods": {"on_each_member's_sign": {"agree": 2, "disagree": 0}, "on_each_pair's_order": {"agree": 1, "disagree": 0}}, "rev-vdW-DF2 against r²SCAN+rVV10": {"on_each_member's_sign": {"agree": 2, "disagree": 0}, "on_each_pair's_order": {"agree": 1, "disagree": 0}, "mean_difference": -118.0, "mean_absolute_difference_as_percent_of_the_mean_size": 3.6, "mean_absolute_difference_in_changes_between_members_as_percent_of_their_mean_size": 2.3}, "PBEsol against r²SCAN+rVV10": {"on_each_member's_sign": {"agree": 2, "disagree": 0}, "on_each_pair's_order": {"agree": 1, "disagree": 0}, "mean_difference": -204.0, "mean_absolute_difference_as_percent_of_the_mean_size": 6.3, "mean_absolute_difference_in_changes_between_members_as_percent_of_their_mean_size": 9.3}}}, {"quantity": "the harmonic wavenumber of the mean C–H stretch of CH₃ on O, after the step, in cm⁻¹", "methods_and_checks": ["Plane-wave PAW DFT on slabs in VASP 6.6.1, with each method's force constants at its own minimum, for the atoms around the named group alone. In the quantity's name, M stands for an added group's central atom, A for one of the face's own atoms other than C, N, O or a chalcogen, and Hal for a halogen. A mean is over r²SCAN+rVV10's modes of that motion, by our code's assignment, whatever their phase or intensity, so neither it nor a highest mode need be where a member's band peaks. The other methods' modes are matched to those. Anharmonicity, which these values lack, lowers a stretch of H by about 4%, or more if it's hydrogen-bonded. Against 27 measured bands of groups on oxides and nitrides, mostly as powders or films, r²SCAN+rVV10's wavenumbers (with anharmonicity for stretches of H, and otherwise harmonic) are a median 1.5% off, or 27 cm⁻¹, with 11 too high. 25 are within 6%, and the worst is 9% off. Of 24 differences of 20 cm⁻¹ or more between like bands, 19 have the right sign, and their median error is 60%. 2 more measured bands couldn't be matched with a calculated one. 1 hadn't finished, and couldn't turn the verdict. That missed our marks, which were a median of 2.5%, nine in ten within 6%, four signs in five, and differences to 50%."], "members": [{"member": "Si(nPr)(OMe)₃", "r²SCAN+rVV10": 3033.0, "rev-vdW-DF2": 2951.0, "PBEsol": 2961.0}, {"member": "SiPh(OMe)₃", "r²SCAN+rVV10": 3039.0, "rev-vdW-DF2": 2956.0, "PBEsol": 2964.0}], "agreement": {"margin": 10.0, "all methods": {"on_each_member's_sign": {"agree": 2, "disagree": 0}, "on_each_pair's_order": {"agree": 0, "disagree": 0, "too_close_to_tell": 1}}, "rev-vdW-DF2 against r²SCAN+rVV10": {"on_each_member's_sign": {"agree": 2, "disagree": 0}, "on_each_pair's_order": {"agree": 0, "disagree": 0, "too_close_to_tell": 1}, "mean_difference": -82.5, "mean_absolute_difference_as_percent_of_the_mean_size": 2.7, "mean_absolute_difference_in_changes_between_members_as_percent_of_their_mean_size": null}, "PBEsol against r²SCAN+rVV10": {"on_each_member's_sign": {"agree": 2, "disagree": 0}, "on_each_pair's_order": {"agree": 0, "disagree": 0, "too_close_to_tell": 1}, "mean_difference": -73.5, "mean_absolute_difference_as_percent_of_the_mean_size": 2.4, "mean_absolute_difference_in_changes_between_members_as_percent_of_their_mean_size": null}}}, {"quantity": "the harmonic wavenumber of the mean umbrella of CH₃ on O, after the step, in cm⁻¹", "methods_and_checks": ["Plane-wave PAW DFT on slabs in VASP 6.6.1, with each method's force constants at its own minimum, for the atoms around the named group alone. In the quantity's name, M stands for an added group's central atom, A for one of the face's own atoms other than C, N, O or a chalcogen, and Hal for a halogen. A mean is over r²SCAN+rVV10's modes of that motion, by our code's assignment, whatever their phase or intensity, so neither it nor a highest mode need be where a member's band peaks. The other methods' modes are matched to those. Anharmonicity, which these values lack, lowers a stretch of H by about 4%, or more if it's hydrogen-bonded. Against 27 measured bands of groups on oxides and nitrides, mostly as powders or films, r²SCAN+rVV10's wavenumbers (with anharmonicity for stretches of H, and otherwise harmonic) are a median 1.5% off, or 27 cm⁻¹, with 11 too high. 25 are within 6%, and the worst is 9% off. Of 24 differences of 20 cm⁻¹ or more between like bands, 19 have the right sign, and their median error is 60%. 2 more measured bands couldn't be matched with a calculated one. 1 hadn't finished, and couldn't turn the verdict. That missed our marks, which were a median of 2.5%, nine in ten within 6%, four signs in five, and differences to 50%."], "members": [{"member": "Si(nPr)(OMe)₃", "r²SCAN+rVV10": 1467.0, "rev-vdW-DF2": 1425.0, "PBEsol": 1404.0}, {"member": "SiPh(OMe)₃", "r²SCAN+rVV10": 1465.0, "rev-vdW-DF2": 1425.0, "PBEsol": 1403.0}], "agreement": {"margin": 10.0, "all methods": {"on_each_member's_sign": {"agree": 2, "disagree": 0}, "on_each_pair's_order": {"agree": 0, "disagree": 0, "too_close_to_tell": 1}}, "rev-vdW-DF2 against r²SCAN+rVV10": {"on_each_member's_sign": {"agree": 2, "disagree": 0}, "on_each_pair's_order": {"agree": 0, "disagree": 0, "too_close_to_tell": 1}, "mean_difference": -41.0, "mean_absolute_difference_as_percent_of_the_mean_size": 2.8, "mean_absolute_difference_in_changes_between_members_as_percent_of_their_mean_size": null}, "PBEsol against r²SCAN+rVV10": {"on_each_member's_sign": {"agree": 2, "disagree": 0}, "on_each_pair's_order": {"agree": 0, "disagree": 0, "too_close_to_tell": 1}, "mean_difference": -62.5, "mean_absolute_difference_as_percent_of_the_mean_size": 4.3, "mean_absolute_difference_in_changes_between_members_as_percent_of_their_mean_size": null}}}, {"quantity": "the harmonic wavenumber of the highest heavy-atom stretch of NH on A and M, after the step, in cm⁻¹", "methods_and_checks": ["Plane-wave PAW DFT on slabs in VASP 6.6.1, with each method's force constants at its own minimum, for the atoms around the named group alone. In the quantity's name, M stands for an added group's central atom, A for one of the face's own atoms other than C, N, O or a chalcogen, and Hal for a halogen. A mean is over r²SCAN+rVV10's modes of that motion, by our code's assignment, whatever their phase or intensity, so neither it nor a highest mode need be where a member's band peaks. The other methods' modes are matched to those. Anharmonicity, which these values lack, lowers a stretch of H by about 4%, or more if it's hydrogen-bonded. Against 27 measured bands of groups on oxides and nitrides, mostly as powders or films, r²SCAN+rVV10's wavenumbers (with anharmonicity for stretches of H, and otherwise harmonic) are a median 1.5% off, or 27 cm⁻¹, with 11 too high. 25 are within 6%, and the worst is 9% off. Of 24 differences of 20 cm⁻¹ or more between like bands, 19 have the right sign, and their median error is 60%. 2 more measured bands couldn't be matched with a calculated one. 1 hadn't finished, and couldn't turn the verdict. That missed our marks, which were a median of 2.5%, nine in ten within 6%, four signs in five, and differences to 50%."], "members": [{"member": "Si(nPr)(OMe)₃", "note": "Here it's the highest heavy-atom stretch of NH on two Si.", "r²SCAN+rVV10": 978.0, "rev-vdW-DF2": 947.0, "PBEsol": 952.0}, {"member": "SiPh(OMe)₃", "note": "Here it's the highest heavy-atom stretch of NH on two Si.", "r²SCAN+rVV10": 991.0, "rev-vdW-DF2": 957.0, "PBEsol": 964.0}], "agreement": {"margin": 10.0, "all methods": {"on_each_member's_sign": {"agree": 2, "disagree": 0}, "on_each_pair's_order": {"agree": 0, "disagree": 0, "too_close_to_tell": 1}}, "rev-vdW-DF2 against r²SCAN+rVV10": {"on_each_member's_sign": {"agree": 2, "disagree": 0}, "on_each_pair's_order": {"agree": 0, "disagree": 0, "too_close_to_tell": 1}, "mean_difference": -32.5, "mean_absolute_difference_as_percent_of_the_mean_size": 3.3, "mean_absolute_difference_in_changes_between_members_as_percent_of_their_mean_size": 23.1}, "PBEsol against r²SCAN+rVV10": {"on_each_member's_sign": {"agree": 2, "disagree": 0}, "on_each_pair's_order": {"agree": 1, "disagree": 0}, "mean_difference": -26.5, "mean_absolute_difference_as_percent_of_the_mean_size": 2.7, "mean_absolute_difference_in_changes_between_members_as_percent_of_their_mean_size": 7.7}}}, {"quantity": "the harmonic wavenumber of the highest heavy-atom stretch of CH₃ on O, after the step, in cm⁻¹", "methods_and_checks": ["Plane-wave PAW DFT on slabs in VASP 6.6.1, with each method's force constants at its own minimum, for the atoms around the named group alone. In the quantity's name, M stands for an added group's central atom, A for one of the face's own atoms other than C, N, O or a chalcogen, and Hal for a halogen. A mean is over r²SCAN+rVV10's modes of that motion, by our code's assignment, whatever their phase or intensity, so neither it nor a highest mode need be where a member's band peaks. The other methods' modes are matched to those. Anharmonicity, which these values lack, lowers a stretch of H by about 4%, or more if it's hydrogen-bonded. Against 27 measured bands of groups on oxides and nitrides, mostly as powders or films, r²SCAN+rVV10's wavenumbers (with anharmonicity for stretches of H, and otherwise harmonic) are a median 1.5% off, or 27 cm⁻¹, with 11 too high. 25 are within 6%, and the worst is 9% off. Of 24 differences of 20 cm⁻¹ or more between like bands, 19 have the right sign, and their median error is 60%. 2 more measured bands couldn't be matched with a calculated one. 1 hadn't finished, and couldn't turn the verdict. That missed our marks, which were a median of 2.5%, nine in ten within 6%, four signs in five, and differences to 50%."], "members": [{"member": "Si(nPr)(OMe)₃", "r²SCAN+rVV10": 1096.0, "rev-vdW-DF2": 1068.0, "PBEsol": 1097.0}, {"member": "SiPh(OMe)₃", "r²SCAN+rVV10": 1093.0, "rev-vdW-DF2": 1064.0, "PBEsol": 1098.0}], "agreement": {"margin": 10.0, "all methods": {"on_each_member's_sign": {"agree": 2, "disagree": 0}, "on_each_pair's_order": {"agree": 0, "disagree": 0, "too_close_to_tell": 1}}, "rev-vdW-DF2 against r²SCAN+rVV10": {"on_each_member's_sign": {"agree": 2, "disagree": 0}, "on_each_pair's_order": {"agree": 0, "disagree": 0, "too_close_to_tell": 1}, "mean_difference": -28.5, "mean_absolute_difference_as_percent_of_the_mean_size": 2.6, "mean_absolute_difference_in_changes_between_members_as_percent_of_their_mean_size": null}, "PBEsol against r²SCAN+rVV10": {"on_each_member's_sign": {"agree": 2, "disagree": 0}, "on_each_pair's_order": {"agree": 0, "disagree": 0, "too_close_to_tell": 1}, "mean_difference": 3.0, "mean_absolute_difference_as_percent_of_the_mean_size": 0.3, "mean_absolute_difference_in_changes_between_members_as_percent_of_their_mean_size": null}}}]}